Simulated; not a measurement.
{"title": "On fluorinated wurtzite ZnO(10-10), with 11.9 F per nm², SiBr₄ hands one Br to one Zn atom, and leaves with one of the surface's halogen atoms", "sort": "barrier of a ligand exchange", "process": "A model of a step in thermal atomic layer etching. Materials and reagents are varied systematically, so this pair needn't be a known or workable etch.", "equation": "F* + SiBr₄ → Br* + SiFBr₃", "notation": "A star marks what is bound to the surface. Each gas is the one written molecule, though some would condense or form dimers, as those of Al and Ga do strongly.", "surface": "fluorinated wurtzite ZnO(10-10), with 11.9 F per nm². The reacting atom is one of the top Zn atoms, chosen for its bonds to F. It starts with 4 F and 1 O as neighbours, of which no F is terminal. Only paths that hand the ligand to that atom were searched.", "series": [{"series": "On fluorides and fluorinated surfaces, SiBr₄ hands one Br to a metal atom, and leaves with one of the surface's halogen atoms", "what_changes": "the surface", "here": "fluorinated wurtzite ZnO(10-10), with 11.9 F per nm²"}, {"series": "On fluorinated wurtzite ZnO(10-10), with 11.9 F per nm², a reagent hands one Br to one Zn atom, and leaves with one of the surface's halogen atoms", "what_changes": "the reagent", "here": "SiBr₄"}, {"series": "On fluorinated wurtzite ZnO(10-10), with 11.9 F per nm², SiL₄ hands one L to one Zn atom, and leaves with one of the surface's halogen atoms", "what_changes": "the ligand L", "here": "Br"}], "method": {"slab": "The slab was cut from the bulk crystal, with 4 bilayers, of which the lowest 2 are held. Some of the top layer's O were each exchanged for two F, at places that were sought with the learned potential PET-MAD and ranked in r²SCAN+rVV10. That layer is an oxyfluoride, with about a quarter of the F below the surface. Its back has the same ending, which is held too. For this record DFT relaxed all but the 72 held atoms of the slab's 144 (Zn₆₄O₄₈F₃₂), in a periodic cell of 12.23 by 12.23 Å at 116° (1.34 nm²) that is 30 Å high.", "dft": "Plane-wave PAW DFT, with a cutoff of 570 eV (around which the plane waves fade out), the Γ point alone, Gaussian smearing of 0.02 eV and a dipole correction. Each gas is one molecule in a box, at the same cutoff. Structures were converged on r²SCAN+rVV10's own forces, to 0.03 eV/Å unless a doubt says otherwise, by our optimiser, in which a learned potential only chooses the next point. Each energy is then a single point with a search for lower electronic states, magnetic ones included. The values in HSE06-D3(BJ), rev-vdW-DF2, RPBE and ωB97M-V are such single points on r²SCAN+rVV10's structures, and not those methods' own minima or saddles. RPBE has no dispersion term, so can put a state that dispersion binds, as it does a large adsorbed molecule, far too high.", "search": "Paths were searched with the potential PET-MAD (PET-MAD-S 1.6, learned from r²SCAN without spin), with D3(BJ) added. From 64 choices of reacting atoms it relaxed 209 poses with the bonds half made, tried to climb from 35 of them to saddles, and drove the bonds from 20 other starts, and found 38 paths, repeats included. The choices were of these sorts: Si goes to a bridging F of the same Zn atom; Si goes to a bridging F that isn't bonded to that Zn atom. 3 of the lowest paths were then tried in DFT. The record gives one that runs downhill from the gas if there is one, and otherwise the lowest, preferring those without side reactions. Each saddle has a negative curvature in DFT, and was followed down on both sides. A lower path, or another reaction altogether, may exist. Any barrier between the gas and the path's start wasn't searched for in DFT. Where a path's products lie above its saddle, it was ranked mostly by their energy in the potential. The potential also searched for deeper bound states, from about 30 starts in which the ligand had already passed. In r²SCAN+rVV10, none had a rise to the products over 0.1 eV above the path's largest.", "zero_point_terms": "They are harmonic, from the vibrations of 14 atoms at and around the reacting bonds, with all the others held.", "warnings": "The optimiser's points go through the program's interface for dynamics, which can warn of a trajectory's energy whenever the search jumps to an unrelated structure. A real change of electronic state at a given structure shows against its single point, and is then listed as a doubt."}, "known_errors": ["This sort missed our check against the temperatures at which chlorosilanes begin to exchange Cl for F on fluoride powders, which tests only an order. Over 14 cases, the path's highest point over the free reagent in r²SCAN+rVV10 put 16 of 22 like pairs (73%) in the measured order, where the mark was 75% and chance gives 50%. No other reagent or sort of surface was tested. Si(CH₃)₄, which doesn't react, lay above SiCl₄ on 5 of the 5 fluorides that have both values, where the mark was 5 of 6. No single step's measured barrier was found.", "A search with twice the effort and another seed led DFT to a highest saddle or a product over 0.1 eV lower in 8 of 28 repeated cases (by up to 1.19 eV), and to another sort of outcome in 3. On bare oxides alone, it found a lower one in 4 of 7. A finer k-mesh changed 14 cases' energies by 0.003 eV on average (0.4% of their mean size), and by at most 0.01.", "Molecules and crystals passed our check of the changes between like cases, against measured or tabulated enthalpies, which include the vibrations that these energies lack. r²SCAN+rVV10's mean errors, with their shares of the enthalpies' mean size, were 0.17 eV (5%) for 19 sublimations of halides, 0.10 eV (9%) for 13 gaseous dimers and adducts, 0.31 eV (33%) for 9 gas reactions that each exchange two to four F for Cl (half of it from InF₃ alone) and 0.33 eV (35%) for 4 reactions that form gaseous acetylacetonates. In the first two groups its values mostly lie above the enthalpies. On r²SCAN+rVV10's structures the four shares were 4, 8, 50 and 52% in HSE06-D3(BJ); 11, 10, 39 and 46% in rev-vdW-DF2; 43, 42, 41 and 53% in RPBE; 4, 5, 35 and 24% in ωB97M-V.", "Energies are electronic ones, extrapolated to no smearing, with no zero-point, thermal or entropy terms and no spin–orbit coupling. They hold for this slab and coverage, and the slab's size wasn't varied for this case."], "doubts": ["Some of these results are doubtful; see the notes after them."], "reacting_bonds": {"site_and_mechanism": "Si goes to a bridging F of the same Zn atom", "bonds_to_form": ["Br149–Zn131", "Si145–F144"], "bonds_to_break": ["Si145–Br149"], "bonds_free_to_break_or_stay": ["F144–Zn131", "F144–Zn133"]}, "outcome": "Two saddles were found on the path. The step's largest rise is from the path's end to the products apart.", "values": [{"quantity": "barrier", "definition": "The energy of saddle 2 less that of the path's start. It's the path's largest rise from a minimum to a later saddle.", "eV": {"r²SCAN+rVV10": 0.38, "HSE06-D3(BJ)": 0.43, "rev-vdW-DF2": 0.44, "RPBE": 0.82, "ωB97M-V": 0.42}, "agreement": "The slab's 4 methods with dispersion span 0.06 eV, or 16% of r²SCAN+rVV10's value.", "zero_point_term_to_add_eV": {"r²SCAN+rVV10": 0.01}}, {"quantity": "saddle's energy from the gas", "definition": "The energy of saddle 2 less that of the reactants apart. It's negative where the saddle lies below the gas's level.", "eV": {"r²SCAN+rVV10": -0.22, "HSE06-D3(BJ)": -0.24, "rev-vdW-DF2": 0.03, "RPBE": 1.28, "ωB97M-V": -0.17}, "agreement": "The slab's 4 methods with dispersion lie on both sides of zero, and span 0.27 eV, or 123% of r²SCAN+rVV10's value. RPBE, without dispersion, has the opposite sign to r²SCAN+rVV10.", "zero_point_term_to_add_eV": {"r²SCAN+rVV10": 0.01}}, {"quantity": "reverse barrier", "definition": "The energy of saddle 2 less that of the path's end. It's the largest such rise on the way back from the path's end.", "eV": {"r²SCAN+rVV10": 1.59, "HSE06-D3(BJ)": 1.63, "rev-vdW-DF2": 1.56, "RPBE": 1.83, "ωB97M-V": 1.62}, "agreement": "The slab's 4 methods with dispersion span 0.07 eV, or 4% of r²SCAN+rVV10's value.", "zero_point_term_to_add_eV": {"r²SCAN+rVV10": -0.02}}, {"quantity": "largest rise", "definition": "Each method's own largest rise from one state to a later one, between the reactants and the products, among the states that it calculated. In r²SCAN+rVV10 it's from the path's end to the products apart.", "eV": {"r²SCAN+rVV10": 0.56, "HSE06-D3(BJ)": 0.61, "rev-vdW-DF2": 0.44, "RPBE": 1.28, "ωB97M-V": 0.55}, "agreement": "The slab's 4 methods with dispersion span 0.17 eV, or 30% of r²SCAN+rVV10's value.", "zero_point_term_to_add_eV": {"r²SCAN+rVV10": -0.02}}, {"quantity": "adsorption energy", "definition": "The energy of the path's start less that of the reactants apart. It's negative where the gas binds, before it reacts. Only places near the reacting sites were searched.", "eV": {"r²SCAN+rVV10": -0.6, "HSE06-D3(BJ)": -0.67, "rev-vdW-DF2": -0.42, "RPBE": 0.46, "ωB97M-V": -0.6}, "agreement": "The slab's 4 methods with dispersion agree on the sign, and span 0.25 eV, or 42% of r²SCAN+rVV10's value. RPBE, without dispersion, has the opposite sign to r²SCAN+rVV10.", "zero_point_term_to_add_eV": {"r²SCAN+rVV10": 0.01}}, {"quantity": "reaction energy", "definition": "The energy of the products apart less that of the reactants apart. It's negative where the step releases energy. The surface after was relaxed from this path's end, and may not be in its lowest form.", "eV": {"r²SCAN+rVV10": -1.26, "HSE06-D3(BJ)": -1.26, "rev-vdW-DF2": -1.17, "RPBE": -1.01, "ωB97M-V": -1.24}, "agreement": "The slab's 4 methods with dispersion agree on the sign, and span 0.09 eV, or 7% of r²SCAN+rVV10's value. RPBE, without dispersion, has the same sign as r²SCAN+rVV10.", "zero_point_term_to_add_eV": {"r²SCAN+rVV10": 0.01}}, {"quantity": "reaction energy before anything leaves", "definition": "The energy of the path's end less that of the reactants apart.", "eV": {"r²SCAN+rVV10": -1.82, "HSE06-D3(BJ)": -1.87, "rev-vdW-DF2": -1.53, "RPBE": -0.55, "ωB97M-V": -1.79}, "agreement": "The slab's 4 methods with dispersion agree on the sign, and span 0.34 eV, or 19% of r²SCAN+rVV10's value. RPBE, without dispersion, has the same sign as r²SCAN+rVV10.", "zero_point_term_to_add_eV": {"r²SCAN+rVV10": 0.03}}, {"quantity": "desorption energy of what leaves", "definition": "The energy of the products apart less that of the path's end. It includes the surface's relaxation afterwards, and no barrier to it was searched for.", "eV": {"r²SCAN+rVV10": 0.56, "HSE06-D3(BJ)": 0.61, "rev-vdW-DF2": 0.36, "RPBE": -0.46, "ωB97M-V": 0.55}, "agreement": "The slab's 4 methods with dispersion agree on the sign, and span 0.25 eV, or 45% of r²SCAN+rVV10's value. RPBE, without dispersion, has the opposite sign to r²SCAN+rVV10.", "zero_point_term_to_add_eV": {"r²SCAN+rVV10": -0.02}}, {"quantity": "reaction energy once the surface has settled", "definition": "The same equation's energy, with the surface after in the lowest form that a separate search found for the ligand on that atom. It was relaxed by DFT, at a cutoff of 570 eV throughout, and no path to it was calculated. This record's doubts don't cover that form. r²SCAN+rVV10 chose that product, and in RPBE the path's own is lower.", "eV": {"r²SCAN+rVV10": -1.32, "rev-vdW-DF2": -1.2, "RPBE": -0.95, "HSE06-D3(BJ)": -1.34, "ωB97M-V": -1.3}, "agreement": "The slab's 4 methods with dispersion agree on the sign, and span 0.14 eV, or 11% of r²SCAN+rVV10's value. RPBE, without dispersion, has the same sign as r²SCAN+rVV10."}], "rate_constants": {"about": "log₁₀ of rates in s⁻¹ over one saddle at one site, by harmonic transition-state theory. Each takes its method's energies, and r²SCAN+rVV10's quantum vibrations of the atoms that the zero-point terms cover, with those under 50 cm⁻¹ raised to that. The spread is that of the methods with dispersion. It isn't the whole error, since tunnelling, other paths, anharmonic motion and the other atoms' entropy are left out. None is given where a barrier is too low for the theory, or from a molecule that the method binds by under 3kT. They haven't been checked against measurements, and aren't rates of growth or etching.", "tables": [{"of": "From the gas over saddle 2. It's for a free site and an ideal gas at 1 Torr, and holds while adsorbed molecules mostly desorb again. None is given where they would mostly fill the site.", "rates": [{"celsius": 150, "log10_per_second": {"r²SCAN+rVV10": 2.1, "HSE06-D3(BJ)": 2.3, "rev-vdW-DF2": -0.8, "RPBE": -15.7, "ωB97M-V": 1.5}, "spread_in_decades": 3.1}, {"celsius": 250, "log10_per_second": {"r²SCAN+rVV10": 1.8, "HSE06-D3(BJ)": 2.0, "rev-vdW-DF2": -0.6, "RPBE": -12.6, "ωB97M-V": 1.3}, "spread_in_decades": 2.6}, {"celsius": 350, "log10_per_second": {"r²SCAN+rVV10": 1.6, "HSE06-D3(BJ)": 1.7, "rev-vdW-DF2": -0.4, "RPBE": -10.5, "ωB97M-V": 1.2}, "spread_in_decades": 2.1}]}, {"of": "From the path's start over saddle 2. The molecule can desorb instead, so this doesn't rank gases by how readily they react. Another stretch of the step rises by more than this barrier, so the whole step can be slower.", "rates": [{"celsius": 150, "log10_per_second": {"r²SCAN+rVV10": 7.6, "HSE06-D3(BJ)": 7.0, "rev-vdW-DF2": 6.8, "RPBE": null, "ωB97M-V": 7.1}, "spread_in_decades": 0.8}, {"celsius": 250, "log10_per_second": {"r²SCAN+rVV10": 8.5, "HSE06-D3(BJ)": 8.0, "rev-vdW-DF2": 7.9, "RPBE": null, "ωB97M-V": 8.0}, "spread_in_decades": 0.6}, {"celsius": 350, "log10_per_second": {"r²SCAN+rVV10": 9.1, "HSE06-D3(BJ)": 8.7, "rev-vdW-DF2": 8.5, "RPBE": null, "ωB97M-V": 8.7}, "spread_in_decades": 0.6}]}, {"of": "Backwards from the path's end over saddle 2. The molecule can desorb instead, so this doesn't rank gases by how readily they react.", "rates": [{"celsius": 150, "log10_per_second": {"r²SCAN+rVV10": -6.7, "HSE06-D3(BJ)": -7.1, "rev-vdW-DF2": -6.3, "RPBE": null, "ωB97M-V": -7.0}, "spread_in_decades": 0.8}, {"celsius": 250, "log10_per_second": {"r²SCAN+rVV10": -3.1, "HSE06-D3(BJ)": -3.4, "rev-vdW-DF2": -2.7, "RPBE": null, "ωB97M-V": -3.3}, "spread_in_decades": 0.7}, {"celsius": 350, "log10_per_second": {"r²SCAN+rVV10": -0.6, "HSE06-D3(BJ)": -0.9, "rev-vdW-DF2": -0.3, "RPBE": null, "ωB97M-V": -0.8}, "spread_in_decades": 0.6}]}]}, "states": {"about": "All of these are r²SCAN+rVV10's, unless a key names another method. An atom's number is its place in the cell, and a bonded neighbour is any atom within about 1.3 times the sum of the covalent radii, which at a saddle can be a mere contact. Energies count from the surface before the step, with any arriving gas far away. An imaginary wavenumber is from DFT's curvature along a direction that the optimiser's model gave, so its size is a lower limit. A slab's gap and edges are those of the whole thin slab at its k-points, surface states and underside included, so they aren't the material's own. Where a molecule has no bound empty level, its LUMO is a state of its box. The dipole is the whole cell's, and is positive where its positive end is on top.", "in_order": [{"state": "the surface before the step", "is": "a minimum", "lengths_Å": {"F144–Zn131": 1.94, "F144–Zn133": 1.94}, "bonded_neighbours_Å": {"Zn131": "F139 1.92, F144 1.94, F122 2.08, F107 2.23, O117 2.01", "Zn133": "O125 1.90, O117 2.09, F144 1.94, F138 1.95", "F144": "Zn131 1.94, Zn133 1.94"}, "bader_charges_e": {"Zn131": 1.46, "Zn133": 1.41, "F144": -0.74}, "gap_eV": {"r²SCAN+rVV10": 1.79, "HSE06-D3(BJ)": 3.08}, "band_edges_from_the_vacuum_eV": {"r²SCAN+rVV10": {"highest_filled": -7.93, "lowest_empty": -6.14}, "HSE06-D3(BJ)": {"highest_filled": -8.88, "lowest_empty": -5.8}}, "dipole_e_Å": -0.04}, {"state": "the arriving gas", "is": "a molecule of SiBr₄", "lengths_Å": {"Si145–Br149": 2.19}, "bonded_neighbours_Å": {"Si145": "Br148 2.19, Br147 2.19, Br146 2.19, Br149 2.19", "Br149": "Si145 2.19"}, "bader_charges_e": {"Si145": 2.72, "Br149": -0.68}, "homo_lumo_gap_eV": {"r²SCAN+rVV10": 5.37, "HSE06-D3(BJ)": 6.11}}, {"state": "the path's start", "is": "a minimum", "energy_eV": -0.6, "lengths_Å": {"Br149–Zn131": 3.48, "Si145–F144": 3.64, "Si145–Br149": 2.21, "F144–Zn131": 1.94, "F144–Zn133": 1.94}, "bonded_neighbours_Å": {"Zn131": "F139 1.92, F144 1.94, F122 2.10, F107 2.24, O117 2.02", "Zn133": "O125 1.90, O117 2.09, F144 1.94, F138 1.95", "F144": "Zn131 1.94, Zn133 1.94", "Si145": "Br146 2.18, Br148 2.19, Br147 2.20, Br149 2.21", "Br149": "Si145 2.21"}, "bader_charges_e": {"Zn131": 1.45, "Zn133": 1.41, "F144": -0.75, "Si145": 2.72, "Br149": -0.66, "sum over the atoms from the gas": 0.07}, "gap_eV": {"r²SCAN+rVV10": 1.73, "HSE06-D3(BJ)": 2.79}, "dipole_e_Å": 0.18}, {"state": "saddle 1", "is": "a saddle", "energy_eV": -0.24, "lengths_Å": {"Br149–Zn131": 2.77, "Si145–F144": 2.08, "Si145–Br149": 2.31, "F144–Zn131": 2.05, "F144–Zn133": 2.03}, "angles_deg": {"Si145–Br149–Zn131": 84, "F144–Zn131–Br149": 69, "Br149–Si145–F144": 78, "Zn131–F144–Si145": 111, "Zn133–F144–Si145": 126}, "imaginary_wavenumber_per_cm": 50, "bonded_neighbours_Å": {"Zn131": "F139 1.93, F144 2.05, F122 2.11, F107 2.18, O117 2.02, Br149 2.77", "Zn133": "O125 1.89, O117 2.05, F138 1.93, F144 2.03", "F144": "Zn133 2.03, Zn131 2.05, Si145 2.08", "Si145": "F144 2.08, Br148 2.22, Br147 2.22, Br146 2.24, Br149 2.31", "Br149": "Si145 2.31, Zn131 2.77"}, "bader_charges_e": {"Zn131": 1.43, "Zn133": 1.4, "F144": -0.82, "Si145": 2.71, "Br149": -0.61}, "gap_eV": {"r²SCAN+rVV10": 1.35, "HSE06-D3(BJ)": 2.2}, "dipole_e_Å": -0.1}, {"state": "intermediate 1", "is": "a minimum", "energy_eV": -0.25, "lengths_Å": {"Br149–Zn131": 2.63, "Si145–F144": 1.85, "Si145–Br149": 2.39, "F144–Zn131": 2.17, "F144–Zn133": 2.11}}, {"state": "saddle 2", "is": "a saddle", "energy_eV": -0.22, "lengths_Å": {"Br149–Zn131": 2.51, "Si145–F144": 1.72, "Si145–Br149": 2.61, "F144–Zn131": 2.43, "F144–Zn133": 2.23}, "angles_deg": {"Si145–Br149–Zn131": 82, "F144–Zn131–Br149": 67, "Br149–Si145–F144": 75, "Zn131–F144–Si145": 107, "Zn133–F144–Si145": 132}, "imaginary_wavenumber_per_cm": 40, "bonded_neighbours_Å": {"Zn131": "F139 1.94, F122 2.10, F107 2.14, O117 2.02, Br149 2.51", "Zn133": "O125 1.89, O117 1.99, F138 1.92, F144 2.23", "F144": "Si145 1.72, Zn133 2.23", "Si145": "F144 1.72, Br147 2.21, Br148 2.24, Br146 2.25, Br149 2.61", "Br149": "Zn131 2.51, Si145 2.61"}, "bader_charges_e": {"Zn131": 1.38, "Zn133": 1.39, "F144": -0.9, "Si145": 2.73, "Br149": -0.53}, "gap_eV": {"r²SCAN+rVV10": 1.32, "HSE06-D3(BJ)": 2.17}, "dipole_e_Å": -0.12}, {"state": "the path's end", "is": "a minimum", "energy_eV": -1.82, "lengths_Å": {"Br149–Zn131": 2.43, "Si145–F144": 1.6, "Si145–Br149": 4.14, "F144–Zn131": 3.68, "F144–Zn133": 4.45}, "bonded_neighbours_Å": {"Zn131": "F139 1.94, F122 2.06, F107 2.17, O117 2.02, Br149 2.43", "Zn133": "O125 1.90, O117 2.10, F138 1.96, Br149 2.41", "F144": "Si145 1.60", "Si145": "F144 1.60, Br148 2.17, Br146 2.18, Br147 2.18", "Br149": "Zn133 2.41, Zn131 2.43"}, "bader_charges_e": {"Zn131": 1.35, "Zn133": 1.3, "F144": -0.88, "Si145": 2.93, "Br149": -0.5}, "gap_eV": {"r²SCAN+rVV10": 1.78, "HSE06-D3(BJ)": 2.87}, "dipole_e_Å": 0.25, "other_bonds_since_the_reactants": "Zn133–Br149 formed"}, {"state": "the surface after the step", "is": "a minimum", "lengths_Å": {"Br149–Zn131": 2.42}, "bonded_neighbours_Å": {"Zn131": "F139 1.94, F122 2.09, F107 2.18, O117 2.02, Br149 2.42", "Zn133": "O125 1.90, O117 2.10, F138 1.96, Br149 2.41", "Br149": "Zn133 2.41, Zn131 2.42"}, "bader_charges_e": {"Zn131": 1.35, "Zn133": 1.3, "Br149": -0.49}, "gap_eV": {"r²SCAN+rVV10": 1.79, "HSE06-D3(BJ)": 3.04}, "band_edges_from_the_vacuum_eV": {"r²SCAN+rVV10": {"highest_filled": -7.84, "lowest_empty": -6.06}, "HSE06-D3(BJ)": {"highest_filled": -8.77, "lowest_empty": -5.73}}, "dipole_e_Å": 0.01, "other_bonds_since_the_reactants": "Zn133–Br149 formed"}, {"state": "the leaving gas", "is": "a molecule of SiBr₃F", "lengths_Å": {"Si145–F144": 1.58}, "bonded_neighbours_Å": {"F144": "Si145 1.58", "Si145": "F144 1.58, Br148 2.18, Br146 2.18, Br147 2.18"}, "bader_charges_e": {"F144": -0.86, "Si145": 2.94}, "homo_lumo_gap_eV": {"r²SCAN+rVV10": 5.86, "HSE06-D3(BJ)": 6.57}}]}, "structures": {"about": "Positions in Å of the reacting groups and the atoms that hold them, with the vacuum along +z. The minima and saddles are r²SCAN+rVV10's. The slab is periodic in its plane, so two bonded atoms may be printed a cell apart.", "the path's start": "F107 -1.10 4.80 15.84; O117 0.61 7.13 16.31; F122 1.87 4.47 16.87; O125 3.63 7.18 17.07; Zn131 0.19 5.56 17.50; Zn133 1.98 7.89 17.70; F138 2.49 9.69 18.26; F139 -0.83 4.12 18.25; F144 1.12 6.59 18.85; Si145 -1.29 7.92 21.24; Br146 -2.87 8.86 22.42; Br147 -0.20 9.46 20.11; Br148 0.11 6.85 22.53; Br149 -2.21 6.47 19.85", "saddle 1": "F107 -1.09 4.89 15.81; O117 0.64 7.17 16.35; F122 1.80 4.48 16.79; O125 3.69 7.18 17.04; Zn131 0.14 5.58 17.48; Zn133 2.05 7.93 17.62; F138 2.44 9.72 18.23; F139 -0.93 4.13 18.19; F144 1.55 6.33 18.76; Si145 0.85 6.37 20.72; Br146 -0.10 6.48 22.74; Br147 2.44 7.91 20.92; Br148 1.42 4.23 20.65; Br149 -1.02 7.02 19.53", "saddle 2": "F107 -1.11 4.89 15.80; O117 0.65 7.17 16.31; F122 1.73 4.54 16.72; O125 3.64 7.25 16.94; Zn131 0.07 5.60 17.45; Zn133 2.00 8.02 17.49; F138 2.47 9.70 18.30; F139 -0.93 4.11 18.20; F144 2.03 6.19 18.75; Si145 1.64 5.93 20.41; Br146 0.46 5.76 22.31; Br147 3.27 7.29 21.05; Br148 2.10 3.76 20.11; Br149 -0.46 7.10 19.39", "the path's end": "F107 -1.08 4.82 15.82; O117 0.64 7.14 16.25; F122 1.76 4.53 16.78; O125 3.59 7.21 17.07; Zn131 0.12 5.59 17.45; Zn133 1.95 7.98 17.65; F138 2.53 9.75 18.28; F139 -0.95 4.18 18.24; F144 2.94 3.90 19.10; Si145 3.17 4.06 20.68; Br146 1.19 3.97 21.58; Br147 4.13 6.01 20.95; Br148 4.39 2.43 21.43; Br149 0.57 7.00 19.37"}, "notes_on_the_results": {"doubts": ["This path leaves the surface 0.06 eV above its lowest form, so its reaction energy, and any rise to its products, overstate what the exchange has to cost."]}, "run_times": ["search for a molecule's low forms with the learned potential OrbMol-v2, 2 runs (5 atoms): 10 to 11 s each on 8 vCPUs (AMD EPYC, Intel Xeon).", "search for the step's paths with the learned potential PET-MAD and D3(BJ) (149 atoms): 6,692 s on 16 vCPUs (AMD EPYC).", "r²SCAN+rVV10 relaxation, with the learned potential PET-MAD choosing the steps, 11 runs (144 to 149 atoms): 44 to 166 s each on 16 vCPUs (AMD EPYC, Intel Xeon).", "r²SCAN+rVV10 single point, with a search for lower electronic states, 16 runs (144 to 149 atoms): 67 to 182 s each on 16 vCPUs (AMD EPYC, Intel Xeon).", "r²SCAN+rVV10 relaxation of a molecule in the DFT code, with the learned potential PET-MAD choosing the steps, 3 runs (5 atoms): 20 to 61 s each on 8 vCPUs (AMD EPYC, Intel Xeon).", "r²SCAN+rVV10 single point of a molecule in the DFT code, with a search for lower electronic states, 5 runs (5 atoms): 25 to 42 s each on 8 vCPUs (AMD EPYC, Intel Xeon).", "r²SCAN+rVV10 search for saddles and their ends in the DFT code, with the learned potential PET-MAD choosing the steps (149 atoms): 1,969 s on 16 vCPUs (Intel Xeon).", "rev-vdW-DF2 single point of a molecule in the DFT code, with a search for lower electronic states, 4 runs (5 atoms): 20 to 42 s each on 8 vCPUs (AMD EPYC, Intel Xeon).", "RPBE single point of a molecule in the DFT code, with a search for lower electronic states, 4 runs (5 atoms): 10 to 22 s each on 8 vCPUs (AMD EPYC, Intel Xeon).", "HSE06-D3(BJ) single point of a molecule in the DFT code, with a search for lower electronic states, 2 runs (5 atoms): 27 s each on 8 vCPUs (Intel Xeon).", "ωB97M-V single point of a molecule in the DFT code, with a search for lower electronic states, 2 runs (5 atoms): 99 to 106 s each on 8 vCPUs (Intel Xeon).", "rev-vdW-DF2 single point, with a search for lower electronic states, 3 runs (144 atoms): 46 to 72 s each on 16 vCPUs (AMD EPYC).", "RPBE single point, with a search for lower electronic states, 3 runs (144 atoms): 33 to 54 s each on 16 vCPUs (AMD EPYC).", "HSE06-D3(BJ) single point, with a search for lower electronic states (144 atoms): 15 s on one H100.", "ωB97M-V single point, with a search for lower electronic states (144 atoms): 29 s on one H100.", "rev-vdW-DF2 single points on 5 structures in the DFT code, with a search for lower electronic states (149 atoms): 250 s on 16 vCPUs (AMD EPYC).", "RPBE single points on 5 structures in the DFT code, with a search for lower electronic states (149 atoms): 440 s on 16 vCPUs (Intel Xeon).", "HSE06-D3(BJ) single points on 5 structures in the DFT code, with a search for lower electronic states (149 atoms): 2,959 s on 16 vCPUs (AMD EPYC).", "ωB97M-V single points on 5 structures in the DFT code, with a search for lower electronic states (149 atoms): 5,036 s on 16 vCPUs (AMD EPYC).", "r²SCAN+rVV10 force constants by finite differences in the DFT code, 6 runs (144 to 149 atoms): 589 to 2,812 s each on 16 vCPUs (AMD EPYC, Intel Xeon).", "r²SCAN+rVV10 force constants by finite differences in the DFT code, 2 runs (5 atoms): 205 to 298 s each on 8 vCPUs (Intel Xeon).", "search for bound states with the learned potential PET-MAD and D3(BJ) (149 atoms): 310 s on 16 vCPUs (Intel Xeon).", "HSE06-D3(BJ) single point, with a search for lower electronic states, 2 runs (144 atoms): 15 to 16 s each on one H200.", "ωB97M-V single point, with a search for lower electronic states, 2 runs (144 atoms): 29 to 34 s each on one H200.", "search for low forms with the learned potential PET-MAD and D3(BJ) (144 atoms): 869 s on 16 vCPUs (Intel Xeon).", "r²SCAN+rVV10 relaxation of a molecule in the DFT code, with the learned potential OrbMol-v2 choosing the steps, 2 runs (5 atoms): 16 to 17 s each on 16 vCPUs (AMD EPYC).", "HSE06-D3(BJ) single point of a molecule in the DFT code, with a search for lower electronic states, 2 runs (5 atoms): 11 s each on one H200.", "ωB97M-V single point of a molecule in the DFT code, with a search for lower electronic states (5 atoms): 17 s on one H100.", "ωB97M-V single point of a molecule in the DFT code, with a search for lower electronic states (5 atoms): 17 s on one H200."]}